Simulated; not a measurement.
{"formula": "HgIn2Te4", "space_group": "I-42m", "property": "the electronic and static permittivities, Born charges and optical vibrations at Γ", "method": {"name": "the dielectric response, starting from the crystal as relaxed in r²SCANh", "program": "our DFT code", "run_in": "r²SCANh", "by_quantity": ["birefringence: r²SCANh, of the electrons alone, at long wavelengths; in size", "refractive index: r²SCANh, of the electrons alone, at long wavelengths"], "in_general": "Perturbation theory gives the electronic permittivity and, except in most magnets, the Born charges. Where it can't take the ground state's functional, another stands in. Harmonic vibrations give the ions' part. Against measurements, r²SCAN's electronic permittivity was typically 5% off (HSE06's 2%), at worst 31% high or 66% low, and the top frequency 3%. Across 120 crystals, r²SCAN's static permittivity was typically 4% off below 20, and 21% above. Our DFT code gives the electrons' response and force constants. A repeat uses VASP. Our own scripts take slopes where runs give only forces or Berry phases, impose symmetry and sum rules, find the modes, and apply Gonze and Lee's formulas.", "caveats": ["Our DFT code calculated the response to a field and the vibrations at Γ by perturbation theory in r²SCANh, for the relaxed crystal. The force constants come from a coarser k-mesh than usual, and are corrected by the change that r²SCAN shows between the two. The field's k-mesh was a little too coarse. So the response is corrected by two thirds of the change that r²SCAN shows from that mesh to a converged one, since HSE06's electronic permittivity changed by about that share in our tests.", "Two orderings of Hg and In have been reported. This is the one in I-42m, and the one in I-4 is calculated apart."]}, "values": {"electronic_permittivity": 8.82, "static_permittivity": 13.4, "refractive_index": 2.971, "birefringence": 0.008, "lowest_optical_vibration_at_Γ_in_cm⁻¹": 39, "highest_vibration_at_Γ_without_the_longitudinal_shift_in_cm⁻¹": 178, "highest_vibration_at_Γ_with_the_longitudinal_shift_in_cm⁻¹": 192}, "structure": {"cell": {"a": 6.252, "c": 12.809}, "sites": [["Hg", "2a", 0, 0, 0], ["In", "4d", 0, 0.5, 0.25], ["Te", "8i", 0.2752, 0.2752, 0.1153]], "relaxed_in": "r²SCANh", "starting_structure": "a guess, made by ordering Hg and In as in a defect stannite, in the cell of an entry of the Crystallography Open Database"}, "notes_on_the_results": {"notes": ["Our DFT code calculated the response to a field and the vibrations at Γ by perturbation theory in r²SCANh, for the relaxed crystal. The force constants come from a coarser k-mesh than usual, and are corrected by the change that r²SCAN shows between the two. The field's k-mesh was a little too coarse. So the response is corrected by two thirds of the change that r²SCAN shows from that mesh to a converged one, since HSE06's electronic permittivity changed by about that share in our tests. Uncorrected, its mean is 8.66.", "Electronic permittivity ε∞, with the ions held: 8.84 in the plane of a and b and 8.79 along c, with a mean of 8.82. Well below the gap and above the vibrations, the mean gives a refractive index of 2.971, and the birefringence is 0.008, with the lower index for a field along c.", "Born charges in e, as means over directions: Hg +2.71 (principal values +2.56, +2.56 and +3.01), In +2.83, Te −2.09 (principal values −2.71, −2.40 and −1.16).", "Static permittivity, with the ions free and the cell held: 12.5 in the plane of a and b and 15.2 along c, with a mean of 13.4. Of the 4.60 that the ions add to the mean, 1.50 comes from the vibration at 47 cm⁻¹ (kinetic energy 64% Hg and 32% Te), 1.12 from that at 156 cm⁻¹ (53% Te and 47% In) and 1.04 from that at 117 cm⁻¹ (60% Te and 33% Hg). The polar vibrations' mean frequency, weighted by what each adds and taken over inverse squares, is 72 cm⁻¹.", "Optical vibrations at Γ, without the longitudinal shift, in cm⁻¹: 39* (×2), 47*, 56, 64* (×2), 96, 117* (×2), 120*, 130, 130, 156* (×2), 157* (×2), 172, 178*. Those marked * are infrared-active. The lowest one's kinetic energy is 42% Hg, 34% Te and 25% In, and the highest one's 72% In and 27% Te. With the field that a long polar wave brings, the highest frequency in any direction is 192 cm⁻¹."]}, "run_times": {"this_calculation": ["Our DFT code, r²SCANh DFPT Γ-point phonons with their ground state (7 atoms, 32 k-points): 5.4 min on 32 vCPUs (AMD EPYC).", "Our DFT code, r²SCAN DFPT Γ-point phonons with their ground state (7 atoms, 32 k-points): 4.1 min on 4 vCPUs (AMD EPYC).", "Our DFT code, r²SCAN DFPT Γ-point phonons with their ground state (7 atoms, 5×5×5 k-mesh): 94 s on 16 vCPUs (AMD EPYC).", "Our DFT code, r²SCANh single point (7 atoms, 32 k-points): 32 s on 16 vCPUs (Intel Xeon).", "Our DFT code, r²SCANh DFPT permittivity and Born charges with their ground state, 2 runs (7 atoms): 3.1 min (32 k-points) and 9.5 h (147 k-points) on 32 vCPUs.", "Our DFT code, r²SCAN DFPT permittivity and Born charges with their ground state (7 atoms, 32 k-points): 72 s on 4 vCPUs (AMD EPYC).", "Our DFT code, r²SCAN DFPT permittivity and Born charges with their ground state, 2 runs (7 atoms): 1.9 min (147 k-points) and 2.0 min (5×5×5 k-mesh, 8×8×8 non-uniform k-mesh for the field's response in a reduced basis) on 16 vCPUs (AMD EPYC).", "Together these used 311 vCPU-hours."]}}